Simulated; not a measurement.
{"material": "amorphous Ge₃₀As₂₁Se₄₉", "family": "selector and phase-change alloys", "design": {"base": "Se", "second": "Ge", "second_percent": 30, "third": "As", "third_percent": 21, "fourth": null, "fourth_percent": 0}, "nominal_atomic_percent": {"As": 21.0, "Ge": 30.0, "Se": 49.0}, "method": "A learned potential (a NEP) cooled 6 melts of about 100 atoms (starting temperature 1200 K) at 0.7 K/ps, under 0.3 GPa, and another, PET-MAD, annealed them. r²SCAN+rVV10 then relaxed each glass's atoms and volume at 0 K. The melts were cooled under a load, which was chosen to bring six trial glasses near their measured densities. So fast a quench leaves more disorder than a real glass has, and the composition may really crystallise or unmix. VASP then calculated the cells in r²SCAN+rVV10 at one k-point, without spin. A cell counts as relaxed if no force is over 0.15 eV/Å. A learned potential proposes how the ions follow a strain or a field, and directions in which it slides are pinned. That can leave one cell's modulus a fifth too high. The moduli are Voigt's averages, an upper bound. Neighbours are counted within 0.4 Å of the sum of their covalent radii but not across four-membered rings, and their means are over the atoms. The mean bond length averages each kind of bond's median. The formation energy is from the elements' crystals and molecules, whose runs had their own cutoff and k-meshes, with no correction. The electrons' responses are plain r²SCAN's. The spectrum is of independent electrons on a finer mesh, with the empty bands raised by HSE06's shift. Tauc's line is fitted where α is 100,000 to 400,000 per cm. The index is at 1550 nm, from that spectrum alone. The index leaves out the defects' absorption, below the Tauc gap or under 0.25 eV in r²SCAN. A nearly gapless cell's index can be a fifth from the others'.", "check_against_measurements": {"summary": "Against measurements on chalcogenide films and glasses, this method's mean error, and its root-mean-square error in a change, were: density 3% low and 4% (32 cases, and 1 with no value); Young's modulus 14% low and 20% (32 cases); index 7% high and 11% (18 cases); dielectric constant κ 4% high and 24% (8 cases, and 2 with no value); Tauc gap 22% low and 29% (27 cases). Over amorphous materials of all sorts, they were 1% high and 2% for 50 bond lengths, and 1% high and 13% for 53 coordination numbers. Between like materials the Tauc gap did no better than predicting no change. There were too few cases to judge dielectric constant κ. No formation energy or thermal conductivity was compared.", "properties": {"density": {"bar": "met", "least_change_taken_as_resolved": "10%"}, "Young's modulus": {"bar": "missed, with an error in a change of 20%, against a bar of 13% and 44% for predicting no change", "least_change_taken_as_resolved": "22%"}, "refractive index": {"bar": "missed, with an error in a change of 11%, against a bar of 3.5% and 22% for predicting no change", "least_change_taken_as_resolved": "13%"}, "mean bond length": {"bar": "missed, with an error in a change of 2.7% among films, against a bar of 2% and 22% for predicting no change", "least_change_taken_as_resolved": "4%"}, "mean coordination number": {"bar": "missed, with an error in a change of 13% (15% among films), against a bar of 10% and 69% for predicting no change", "least_change_taken_as_resolved": "17%"}}, "failed": {"Tauc gap, between like materials": "an error in a change of 29%, against a bar of 9% and 24% for predicting no change"}}, "remarks": ["Tauc's line is fitted to the cells' mean r²SCAN spectrum of independent electrons, raised by that much, where α is 100,000 to 400,000 cm⁻¹."], "density_g_per_cm3": {"mean": 4.509, "standard_error": 0.031, "cells": 6}, "youngs_modulus_gpa": {"mean": 24.487, "standard_error": 0.743, "cells": 6}, "refractive_index": {"mean": 3.063, "standard_error": 0.078, "cells": 4}, "static_dielectric_constant": {"mean": 12.861, "standard_error": 0.638, "cells": 4}, "tauc_gap_ev": {"mean": 1.215, "standard_error": 0.075, "cells": 4}, "mean_coordination": {"mean": 2.793, "standard_error": 0.009, "cells": 6}, "mean_bond_length_angstrom": {"mean": 2.424, "standard_error": 0.002, "cells": 6}, "formation_energy_ev_per_atom": {"mean": -0.107, "standard_error": 0.004, "cells": 6}, "reuss_lower_bound_on_youngs_modulus_gpa": 22.536, "neighbours": {"As": {"As": {"number": 1.302, "median_distance_angstrom": 2.493}, "Ge": {"number": 0.905, "median_distance_angstrom": 2.488}, "Se": {"number": 0.817, "median_distance_angstrom": 2.413}}, "Ge": {"As": {"number": 0.633, "median_distance_angstrom": 2.488}, "Ge": {"number": 0.289, "median_distance_angstrom": 2.53}, "Se": {"number": 2.844, "median_distance_angstrom": 2.396}}, "Se": {"As": {"number": 0.35, "median_distance_angstrom": 2.413}, "Ge": {"number": 1.741, "median_distance_angstrom": 2.396}}}, "spectrum": {"note": "Near and below the gap it includes the defect states that so fast a quench leaves.", "photon_energy_ev": [0.2, 0.7, 1.2, 1.7, 2.2, 2.7, 3.2, 3.7, 4.2], "epsilon_2": [0.0, 0.006, 1.617, 2.485, 4.274, 6.468, 7.865, 8.771, 9.408]}, "notes_on_the_results": {"remarks": ["HSE06's highest filled and lowest empty levels at Γ, which may be a defect's, lie 0.95, 0.85, 1.07, 0.99 eV apart in the cells. It puts the six levels on each side of the gap 0.44 eV further apart, on average, than r²SCAN does.", "The cells' own indices are 3.255, 2.962, 3.114, 2.911, and those cells' mean density is 4.540 g/cm³."]}, "run_times": ["melt and quench on a learned NEP in LAMMPS, and an anneal on PET-MAD-S 1.6, 6 runs (96 to 104 atoms): 1,106 to 1,246 s each on 4 vCPUs (AMD EPYC, Intel Xeon).", "r²SCAN+rVV10 relaxation in VASP, 6 runs (96 to 104 atoms): 386 to 1,347 s each on 16 vCPUs (AMD EPYC, Intel Xeon).", "r²SCAN response to a field in VASP, 4 runs (96 to 104 atoms): 1,701 to 4,171 s each on 16 vCPUs (AMD EPYC, Intel Xeon).", "r²SCAN+rVV10 force constants in VASP, 4 runs (96 to 104 atoms): 495 to 1,031 s each on 16 vCPUs (AMD EPYC, Intel Xeon).", "r²SCAN+rVV10 elastic constants in VASP, 6 runs (96 to 104 atoms): 657 to 1,148 s each on 16 vCPUs (AMD EPYC, Intel Xeon).", "HSE06 levels in VASP, 4 runs (96 to 104 atoms): 161 to 237 s each on 16 vCPUs (AMD EPYC).", "r²SCAN optical spectrum in VASP, 4 runs (96 to 104 atoms): 403 to 677 s each on 16 vCPUs (AMD EPYC, Intel Xeon)."]}